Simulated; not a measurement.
{"formula": "C2H10N2O6P2Zn2", "space_group": "P2_1/c", "property": "point defect", "of": {"defect": "N vacancy"}, "method": {"name": "DD-RSH-CAM supercell at one k-point, with the atoms held where r²SCAN+rVV10 left them after a search in PBEsol, and corrected for its size", "program": "VASP 6.6.1, with our DFT code for the band gap and the permittivities, and pydefect 0.10.1 for the correction", "known_error": "Seven anion vacancies' levels were 0.2 eV from measured ones on average."}, "notes": ["Charges from +3 to −1 were calculated, in a supercell of 96 atoms whose images lie 8.5 Å apart. There, at one mean-value k-point, away from Γ, VASP relaxed 15 defect structures with PBEsol, and then, with r²SCAN+rVV10, the best at each charge that the defect held. A relaxation stops, often at its first step in the second functional, once it is predicted to gain under 4 meV more in the first or 8 meV in the second, and that gain is counted. One that runs out of steps may have up to 50 meV left. The size correction (after Kumagai and Oba) uses a static permittivity of 4.1 to 5.3 by axis.", "Only the nearest neighbours are listed, so longer bonds may be left out.", "In our tests on nine oxides of Zn, Cd or main-group metals, DD-RSH-CAM's gap was always wider than the measured one, by 0.7 eV on average. So this gap may be too wide, and levels may lie nearer one edge or both than is given.", "The remaining notes are on the crystal's structure and ground state.", "The gap in r²SCAN+rVV10 is typically 20 to 30% too narrow, by our tests."], "caution": "Some of these results are doubtful; see the notes after them.", "structure": {"cell": {"a": 5.862, "b": 10.889, "c": 8.49, "beta": 118.88}, "sites": [["N", "4e", 0.1849, 0.1095, 0.4292], ["H", "4e", 0.0888, 0.1873, 0.4328], ["H", "4e", 0.1505, -0.0002, 0.7054], ["H", "4e", 0.141, 0.5818, 0.9278], ["H", "4e", 0.3524, 0.1076, 0.5506], ["H", "4e", 0.3836, 0.6423, 0.463], ["Zn", "4e", 0.276, 0.1203, 0.2317], ["C", "4e", 0.0305, 0.0005, 0.4224], ["P", "4e", 0.3071, 0.6541, 0.5958], ["O", "4e", 0.0101, 0.6658, 0.4998], ["O", "4e", 0.4042, 0.5404, 0.7151], ["O", "4e", 0.433, 0.7304, 0.2047]], "relaxed_in": "r²SCAN+rVV10", "starting_structure": "a measured one from the Crystallography Open Database"}, "values": {"host_band_gap_eV": 9.84, "stable_charges": null, "transition_levels": [{"charges": "+1/-1", "above_valence_band_eV": 5.76, "below_conduction_band_eV": 4.09}]}, "ground_state": {"method": "r²SCAN+rVV10", "program": "our DFT code", "energy_above_hull_meV_per_atom": 76, "magnetic_order": "none"}, "notes_on_the_results": {"notes": ["VASP then ran DD-RSH-CAM on three of the defect's structures and on the perfect cell, with the atoms held. Those are the states that were stable in r²SCAN or might become so, and the hybrid hasn't tested any other charge. The valence-band top is the perfect cell's highest level, moved by r²SCAN's step from its k-point to the true top, and the gap of 9.8 eV is DD-RSH-CAM's by our DFT code. DD-RSH-CAM's share of exact exchange falls from 100% at short range to 39% at long range, which is the inverse of the crystal's electronic permittivity, and is half way between at 0.4 Å.", "The study in r²SCAN has these doubts. A separate search, for the crystal's doping limits, found this defect lower, with a formation energy at the valence-band top of 18.62 eV at a charge of −3. So which charges are stable isn't settled, nor is any level or energy that this undercuts. The hybrid ran only on its structures, so a level beside a charge of −3 isn't settled here either.", "As the Fermi level rises through the gap, the defect's charge seems to go from +1 to −1. (+1/−1) lies 5.76 eV above the valence-band top and 4.09 eV below the conduction-band bottom. It takes more than one electron at once (negative U), and there the charge 0 lies 0.60 eV higher.", "Counting from the valence-band top, the study from r²SCAN+rVV10's energies, in HSE06's gap of 7.1 eV, has (+1/−1) at 3.67 eV. That puts (+1/−1) 3.43 eV below HSE06's conduction-band bottom.", "At a charge of +1, its 2 nearest H (at first 1.03 Å away) move by up to 0.8 Å outwards and 0.5 Å inwards, and 4 atoms have between them formed 1 H–O bond of 0.98 Å and 1 C–H bond of 1.10 Å. At a charge of −1, one H atom nearby moves 2.7 Å, into the empty site, and then has 1 H at 0.75 Å, while one other H atom moves 1.9 Å away from the site.", "At a charge of +1, DD-RSH-CAM leaves a force of 1.5 eV/Å, net of any in the perfect cell, on an atom, so that state might gain up to some tenths of an eV by relaxing."]}, "run_times": {"this_property": ["Our DFT code, r²SCAN DFPT permittivity and Born charges with their ground state (48 atoms, 24 k-points, further k-points of its own for the field's response): 44 s on 16 vCPUs (Intel Xeon).", "Our DFT code, RPA@r²SCAN dielectric matrix at one q-point with its ground state (48 atoms, 2 k-points, 1,980 empty bands, 150 eV screening cutoff): 1.8 min on 16 vCPUs (Intel Xeon).", "Our DFT code, DD-RSH-CAM single point (48 atoms, 12 k-points): 3.4 min on 16 vCPUs (Intel Xeon).", "Our DFT code, DD-RSH-CAM's screened stand-in single point with band energies (48 atoms, 12 k-points, bands at 2 k-points): 3.0 min on 16 vCPUs (Intel Xeon).", "Our DFT code, r²SCAN single point, 2 runs (48 atoms): 8 s (24 k-points) and 17 s (80 k-points) on 16 vCPUs (AMD EPYC).", "Our DFT code, r²SCAN single point with band energies, 2 runs (48 atoms, 24 k-points): 10 s (bands at 17 k-points) and 23 s (bands at 79 k-points) on 16 vCPUs (AMD EPYC).", "Our DFT code, HSE06 single point with band energies (48 atoms, 12 k-points, bands at 2 k-points): 3.9 min on 16 vCPUs (Intel Xeon).", "Our DFT code, r²SCAN single point with band energies (48 atoms, 40 k-points, bands at 4 k-points): 18 s on 16 vCPUs (Intel Xeon).", "Our DFT code, r²SCAN DFPT Γ-point phonons, permittivity and Born charges with their ground state (48 atoms, 24 k-points, further k-points of its own for the field's response): 2.9 min on 16 vCPUs (Intel Xeon).", "pydefect, finite-size charge corrections, 16 runs: 2 to 3 s each on 4 vCPUs, summing to 40 s.", "Its runs, timed or not, include those on the perfect crystal, and the semilocal search for the defect's structures."]}}